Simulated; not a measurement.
{"formula": "RhPd14Ga", "space_group": "Amm2", "property": "relaxed structure and formation energy", "method": {"name": "r²SCAN", "program": "dft", "known_error": "On alloys and other crystals with few anions or none in our tests, it missed measured formation enthalpies by 0.05 eV per atom and volumes by 1.5% on average. Its competing phases and elements may have used any of our builds. Put on one zero, their energies agreed within 0.13 meV per atom in nine of ten, but about one magnetic run in fifty ended in another state."}, "notes": ["A learned potential took the relaxation's first steps, and DFT finished it. No distortion of lower symmetry was looked for, except any that an order of spins or orbitals brings, so the crystal may be unstable against one.", "The hull is built from a list of measured and predicted phases of these elements, in the same method. Most of those were relaxed by a learned potential and then loosely by DFT, which in a few left the potential's cell as it was.", "In our tests the cohesive energies of 22 transition metals missed by 0.4 eV per atom on average, and a compound carries its elements' errors in proportion.", "The states at the Fermi level are averaged over about 0.1 eV.", "A label such as Pd1 counts that element's sites, in the structure's order.", "The formation energy is relative to fcc Rh, fcc Pd (ferromagnetic in r²SCAN, unlike the real metal; the moments lower that metal by about 10 meV per Pd atom) and α-Ga.", "Our list of phases has no other structure of this formula, so none was compared.", "The calculation leaves out spin–orbit coupling, which is strong on Rh, and can change or remove the moments, and with them the order and any gap.", "r²SCAN can give a metal moments that are too large, or that the real one lacks, and can choose the wrong order."], "values": {"formation_energy_eV_per_atom": -0.09, "energy_above_hull_meV_per_atom": 41, "cohesive_energy_eV_per_atom": 4.2, "band_gap_eV": 0.0, "states_at_fermi_level_per_eV_per_atom": 1.15, "unenhanced_sommerfeld_coefficient_mJ_per_K2_per_mol_of_atoms": 2.72, "density_g_per_cm3": 11.63, "volume_Å3_per_atom": 14.84, "magnetic_order": "ferromagnetic", "kind_of_order_is_decided_in_this_method": true, "net_moment_μB_per_formula_unit": 5.28, "dimensions_of_bonding": 3, "is_polar": true, "nearest_neighbours_Å": {"Pd–Ga": 2.71, "Rh–Pd": 2.71, "Pd–Pd": 2.73}, "neighbours": {"Rh": "10 Pd at 2.71 to 2.79 Å and 2 Ga at 2.75 Å [anticuboctahedron]", "Pd1, Pd2 and Pd6": "12 Pd at 2.75 to 2.81 Å [anticuboctahedron]", "Pd3": "1 Ga at 2.73 Å and 11 Pd at 2.73 to 2.79 Å [cuboctahedron]", "Pd4": "11 Pd at 2.74 to 2.77 Å and 1 Rh at 2.75 Å [cuboctahedron]", "Pd5": "2 Rh at 2.73 and 2.79 Å, 2 Ga at 2.73 and 2.78 Å and 8 Pd at 2.73 to 2.76 Å [anticuboctahedron]", "Pd7": "1 Ga at 2.71 Å, 1 Rh at 2.71 Å and 10 Pd at 2.73 to 2.81 Å [cuboctahedron]", "Ga": "10 Pd (4 at 2.71, 4 at 2.73 and 2 at 2.78 Å) and 2 Rh at 2.75 Å [anticuboctahedron]"}, "lowest_mixture_of_other_formulas": [{"formula": "Pd", "share_of_atoms": 0.562}, {"formula": "Pd5Ga", "space_group": "Pnma", "share_of_atoms": 0.375, "formation_energy_eV_per_atom": -0.351, "structure_is_by_analogy": true}, {"formula": "Rh", "share_of_atoms": 0.062}], "energy_above_that_mixture_meV_per_atom": 41}, "structure": {"cell": {"a": 9.025, "b": 5.505, "c": 9.557}, "sites": [["Rh", "2a", 0, 0, 0], ["Pd", "2b", 0.5, 0, 0.1667], ["Pd", "2b", 0.5, 0, 0.667], ["Pd", "4c", 0.2474, 0, 0.3356], ["Pd", "4c", 0.2497, 0, 0.8352], ["Pd", "4d", 0, 0.2489, 0.7533], ["Pd", "4e", 0.5, 0.2493, 0.4174], ["Pd", "8f", 0.2434, 0.2486, 0.5831], ["Ga", "2a", 0, 0, 0.5]], "relaxed_in": "r²SCAN", "before_relaxation": {"source": "a calculated one from the Alexandria database", "space_group": "Amm2", "cell": {"a": 9.103, "b": 5.573, "c": 9.602}, "sites": [["Rh", "2a", 0, 0, 0], ["Pd", "2b", 0.5, 0, 0.1634], ["Pd", "2b", 0.5, 0, 0.6638], ["Pd", "4c", 0.2475, 0, 0.3337], ["Pd", "4c", 0.2498, 0, 0.8336], ["Pd", "4d", 0, 0.2492, 0.7529], ["Pd", "4e", 0.5, 0.2494, 0.4142], ["Pd", "8f", 0.2439, 0.2486, 0.5815], ["Ga", "2a", 0, 0, 0.4998]]}}, "run_times": {"relaxation_and_ground_state": ["The learned potential PET-MAD, first guess at the structure, which DFT may not use (16 atoms): 17 s on 4 vCPUs (AMD EPYC).", "r²SCAN single point, 2 runs (16 atoms): 67 s (128 k-points, light settings) and 75 s (48 k-points, spin-polarised) on 4 vCPUs (Intel Xeon).", "r²SCAN single point, 13 runs (spin-polarised): from 25 s (16 atoms, 128 k-points, light settings) to 12 min (32 atoms, 432 k-points) on 16 vCPUs (Intel Xeon), summing to 29 min.", "r²SCAN relaxation (16 atoms, 180 k-points, spin-polarised, 4 steps): 52 s on 16 vCPUs (Intel Xeon).", "r²SCAN single point, 2 runs (32 atoms, 64 k-points, spin-polarised, light settings): 1.8 to 2.3 min each on 16 vCPUs (Intel Xeon).", "r²SCAN single point with band energies (16 atoms, 1,008 k-points, bands at 188 k-points, spin-polarised): 4.4 min on 16 vCPUs (Intel Xeon).", "Together these used 11 vCPU-hours."]}}